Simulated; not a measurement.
{"formula": "La4PSe3", "space_group": "I4/mmm", "property": "optical response and colour of a metal", "method": {"name": "r²SCAN+rVV10", "program": "dft", "known_error": "In our tests on 21 metals, its reflectance near 633 nm missed the measured one by 4 percentage points in the median, but by 19 to 28 in copper, TiN and AuAl₂, and in an earlier test by 38 in VN."}, "notes": ["The spectrum is that of independent particles, without local fields or spin–orbit coupling. The free electrons' damping isn't calculated, but taken as 0.1 eV. The transitions between bands are smeared by 0.1 eV, and their lifetimes, which would smooth peaks and dips, are left out.", "A reflectance is a flat surface's at normal incidence, and the colour is that of its mirror reflection in daylight. They and ε are means over polarisations. The film is free-standing and has that mean ε, and the sunlight is AM1.5G. The sphere is far smaller than the wavelength, and a value for a range is a mean over photon energy. The dip is the lowest clear local minimum from 390 to 750 nm, and its place is only rough.", "r²SCAN+rVV10 misplaces the f levels of La, so the transitions from or to them are unreliable.", "The lowest plasmon is taken as the first energy at which ε₁ rises through zero with an ε₂ under 2, or under 5 if that zero is sharp. The strongest peak of energy loss can lie far higher."], "structure": {"cell": {"a": 6.069, "c": 12.139}, "sites": [["La", "4c", 0, 0.5, 0], ["La", "4e", 0, 0, 0.2412], ["P", "2a", 0, 0, 0], ["Se", "2b", 0, 0, 0.5], ["Se", "4d", 0, 0.5, 0.25]], "relaxed_in": "r²SCAN+rVV10", "starting_structure": "a calculated one, made by putting other elements into a structure from the Materials Project or the Crystallography Open Database and relaxing it with the learned potential PET-OMat"}, "values": {"unscreened_plasma_energy_of_free_electrons_eV": 4.66, "least_unscreened_plasma_energy_over_polarisations_eV": 4.1, "polarisation_of_plasmon_and_onset": "across c", "lowest_plasmon_eV": 1.81, "interband_onset_eV": null, "width_of_clear_window_above_plasmon_eV": 0.0, "reflectance_percent": {"450 nm": 19, "550 nm": 16, "633 nm": 9, "650 nm": 10}, "permittivity_at_633_nm": {"ε1": 1.5, "ε2": 1.7}, "dip_in_reflectance": {"wavelength_nm": 630, "reflectance_percent": 9}, "interband_ε2": {"0.5 eV": 10, "0.75 eV": 2.3, "1 eV": 1.4, "1.25 eV": 0.96, "1.5 eV": 0.95, "2 eV": 1.5, "3 eV": 3.1, "5 eV": 6.8}, "colour_CIELAB": {"L*": 46, "a*": -12, "b*": -9, "C*": 15}, "sunlight_absorbed_by_an_opaque_piece_percent": 51, "daylight_through_a_10_nm_film_percent": 74, "width_of_hyperbolic_range_eV": 0.0, "absorption_of_a_small_sphere_in_water_um2_per_um3": {"400 to 700 nm": 15, "700 to 1350 nm": 30}, "mean_interband_ε2_from_800_to_2500_nm": 2.1}, "ground_state": {"method": "r²SCAN+rVV10", "program": "dft", "energy_above_hull_meV_per_atom": 11, "magnetic_order": "none"}, "notes_on_the_results": {"notes": ["The free electrons' plasma energy is 4.66 eV (4.9 across c and 4.1 along c). The plasmon is given for light polarised across c, where the crystal conducts best. With the transitions between bands, the lowest plasmon lies at 1.81 eV, where that polarisation's ε₁ rises through zero and ε₂, with the free electrons' part, is 1.7. By axis, the lowest plasmons are: 1.81 eV across c and 1.82 eV along c.", "Up to 8 eV, the mean ε₂ of the transitions between bands has local peaks of 4.2 at 2.6 eV and 9.0 at 6.4 eV. For light polarised across c, the ε₂ of the transitions between bands is already over 1 at 0.3 eV, the lowest energy that is looked at, so no onset is given. But it falls under 1 higher up. Counting only energies below 5 eV, it stays there longest from 0.89 eV, and that stretch ends at 1.55 eV. It is over 1 at the plasmon, so no clear window, in which it would stay under 1, opens there.", "Between 0.5 and 5 eV, a small sphere of it in water absorbs with its most prominent peak at 1.52 eV, where its cross-section for each volume is 102 μm² per μm³ and ε is −3.7 + 1.6i for the polarisation that absorbs most. The sphere's plasmon needs ε₁ near −3.5 and a small ε₂.", "From 7.12 eV to 7.32 eV, ε₁ is negative for one polarisation and positive for another, and that is the widest of several such stretches. But to count as hyperbolic it has to be larger in size than ε₂ in both, and no such range is 0.05 eV wide. Within that stretch it comes nearest at 7.20 eV, where ε is −0.24 + 6.1i across c and 0.19 + 6.1i along c.", "The remaining notes are on the crystal's structure and ground state.", "Another structure of this formula, one from OQMD in space group Cmmm, lies 9 meV per atom below the crystal."]}, "run_times": {"this_property": ["r²SCAN+rVV10 single point with independent-particle optics (8 atoms, 245 k-points, 161 bands, k·p interpolation between the k-points): 1.7 min on 4 vCPUs (AMD EPYC)."]}}